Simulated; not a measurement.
{"formula": "Fe13O14", "space_group": "R-3", "property": "electric field gradients and quadrupole couplings", "method": {"name": "r²SCAN+U (U = 2.5 eV on Fe)", "program": "dft", "known_error": "In our tests on 74 crystals, none a known magnet or with a U, 83 quadrupole couplings lay typically 10% from the measured ones, but small ones can be far off, and in four salts with nearly degenerate d orbitals Fe's Mössbauer splittings were mostly 1.6 to 3 times too large."}, "notes": ["The gradients are for atoms at rest. Vzz is the tensor's principal value of largest size. A coupling is the size of eQVzz/h, for the isotope's tabulated quadrupole moment Q (Stone, IAEA, INDC(NDS)-0833, 2021). A site's number counts its element's sites in the structure's order.", "The gradients are those of the magnetic state, whose order, uneven filling of the orbitals or slight distortion can give a site a gradient or an asymmetry that the structure's symmetry forbids. Where it makes a site's atoms differ, the largest is given. An NQR line leaves out the hyperfine field of that order, which would split it.", "The remaining notes are on the crystal's structure and ground state.", "r²SCAN+U can choose the wrong magnetic order, or give one to a crystal that really has none."], "caution": "Some of these results are doubtful; see the notes after them.", "structure": {"cell": {"a": 8.015, "c": 15.023}, "sites": [["Fe", "3a", 0, 0, 0], ["Fe", "18f", 0.0545, 0.2297, 0.6613], ["Fe", "18f", 0.0474, 0.2479, 0.1678], ["O", "6c", 0, 0, 0.2416], ["O", "18f", 0.0416, 0.2256, 0.918], ["O", "18f", 0.0456, 0.2606, 0.4116]], "relaxed_in": "r²SCAN+U (U = 2.5 eV on Fe)", "starting_structure": "a calculated one from the Materials Project"}, "values": {"sites": {"Fe1": {"Vzz_1e21_V_per_m2": -1.77, "asymmetry": 0.0}, "Fe2": {"Vzz_1e21_V_per_m2": 13.8, "asymmetry": 0.11}, "Fe3": {"Vzz_1e21_V_per_m2": 13.5, "asymmetry": 0.07}, "O1": {"Vzz_1e21_V_per_m2": 0.69, "asymmetry": 0.0, "Vzz_axis": "along c", "isotope": "17O", "quadrupole_coupling_size_MHz": 0.428, "highest_NQR_line_MHz": 0.128}, "O2": {"Vzz_1e21_V_per_m2": 1.23, "asymmetry": 0.11, "Vzz_axis": "towards a neighbouring Fe", "isotope": "17O", "quadrupole_coupling_size_MHz": 0.761, "highest_NQR_line_MHz": 0.228}, "O3": {"Vzz_1e21_V_per_m2": -2.17, "asymmetry": 0.3, "Vzz_axis": "towards a neighbouring Fe", "isotope": "17O", "quadrupole_coupling_size_MHz": 1.34, "highest_NQR_line_MHz": 0.396}}}, "ground_state": {"method": "r²SCAN+U", "program": "dft", "energy_above_hull_meV_per_atom": 42, "magnetic_order": "ferrimagnetic"}, "notes_on_the_results": {"notes": ["By Löwdin's projections, O1's p orbital along the axis of Vzz holds 1.75 electrons, and the two across it 1.77 each on average; O2's p orbital along the axis of Vzz holds 1.74 electrons, and the two across it 1.76 each on average; O3's p orbital along the axis of Vzz holds 1.79 electrons, and the two across it 1.74 each on average. These counts move charge from anions to cations, so they compare only between sites with like neighbours, and to about 0.03 electron. In our tests an imbalance of under 0.2 electron followed the gradient poorly.", "At Fe1, Fe2 and Fe3, a coarser mesh of k-points may change the gradient by up to a quarter, or by 0.04 × 10²¹ V/m² where it is small.", "The remaining notes are on the crystal's structure and ground state.", "The lowest calculated mixture of competing phases rests on the fitted energy of Fe, with which that metal's compounds are usually off by 0.1 eV for each of its atoms, and seldom by over 0.3. Alloys and other metal-rich compounds of Fe are left out in r²SCAN+U, and one of them might lower the mixture.", "The electrons with a U may settle in several states, and this is the lowest that a search found in this cell.", "The ground state's Fermi level lies less than 0.1 eV below a gap of about 1.1 eV, with 1 hole between them for every 27 atoms.", "The crystal comes out as a metal with its U, which suits insulators: a U favours moments, and an order of charges or orbitals that would open a gap can be missed."]}, "run_times": {"this_property": ["r²SCAN+U single point with electric field gradients, 2 runs (27 atoms, spin-polarised): 54 s (175 k-points) and 1.9 min (400 k-points) on 16 vCPUs (AMD EPYC).", "r²SCAN+U single point (27 atoms, 10×10×10 k-mesh, spin-polarised): 4.6 min on 16 vCPUs (AMD EPYC).", "Together these used 2.0 vCPU-hours."]}}